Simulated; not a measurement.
{"formula": "In2MoO4(TeO3)2", "space_group": "P2_1/c", "property": "spin–orbit splittings at the band edges", "method": {"name": "r²SCAN with spin–orbit coupling", "program": "dft", "known_error": "In our tests on 11 semiconductors with no atom heavier than tellurium, r²SCAN's split-off energies were typically 5% under the measured ones (in Carrier and Wei, arXiv:cond-mat/0403409), while its gaps are usually too narrow, and its spin splittings have had only one test against measurement (Sakano et al., arXiv:1205.3005)."}, "notes": ["The bands, and so the gap, were made self-consistent with spin–orbit coupling, with no atom moved.", "The crystal has an inversion, which with time reversal keeps every level twofold, so no band's spins are split.", "Coordinates of k are in the reciprocal axes of the conventional cell.", "The remaining notes are on the crystal's structure and ground state.", "In a wide-gap oxide of Ti, V, Nb, Ta, Mo or W, the gap in r²SCAN+rVV10 is typically 0 to 15% below the measured edge of absorption, by our tests."], "structure": {"cell": {"a": 11.97, "b": 5.342, "c": 16.881, "beta": 131.83}, "sites": [["In", "4e", 0.0312, 0.2079, 0.1863], ["In", "4e", 0.1811, 0.7408, 0.1252], ["Mo", "4e", 0.3304, 0.7303, 0.3924], ["Te", "4e", 0.1879, 0.1945, 0.4657], ["Te", "4e", 0.3923, 0.2346, 0.7649], ["O", "4e", 0.0163, 0.1044, 0.9153], ["O", "4e", 0.0824, 0.0486, 0.3256], ["O", "4e", 0.1023, 0.5926, 0.9791], ["O", "4e", 0.189, 0.5306, 0.3732], ["O", "4e", 0.2067, 0.0759, 0.7186], ["O", "4e", 0.2549, 0.5686, 0.779], ["O", "4e", 0.2757, 0.0848, 0.134], ["O", "4e", 0.393, 0.5825, 0.9989], ["O", "4e", 0.3973, 0.5571, 0.2021], ["O", "4e", 0.48, 0.5783, 0.418]], "relaxed_in": "r²SCAN+rVV10", "starting_structure": "a measured one from the Crystallography Open Database"}, "values": {"r²SCAN_gap_without_the_coupling_eV": 3.09, "r²SCAN_gap_with_the_coupling_eV": 3.08, "valence_top_at": "near k = (0.46, 0.5, −0.9)", "conduction_bottom_at": "near k = (0.11, 0, 0.09)", "valence_spin_splitting_meV": 0, "valence_spin_splitting_coefficient_α_eV_Å": 0, "conduction_spin_splitting_meV": 0, "conduction_spin_splitting_coefficient_α_eV_Å": 0}, "ground_state": {"method": "r²SCAN+rVV10", "program": "dft", "energy_above_hull_meV_per_atom": 0, "magnetic_order": "none"}, "notes_on_the_results": {"notes": ["Without the coupling, neither edge is a threefold level that lies clear of the other bands, so no split-off energy is given."]}, "run_times": {"this_property": ["r²SCAN single point, 2 runs (60 atoms): 42 s (60 k-points) and 2.1 min (12 k-points) on 16 vCPUs (Intel Xeon).", "r²SCAN single point with band energies, 3 runs (60 atoms, 12 k-points): from 67 s (bands at 37 k-points) to 91 s (bands at 20 k-points) on 16 vCPUs (Intel Xeon), summing to 3.8 min.", "r²SCAN+SOC single point with band energies (60 atoms, 12 k-points, with a search for the band edges): 5.9 h on 16 vCPUs (AMD EPYC).", "Together these used 96 vCPU-hours."]}}